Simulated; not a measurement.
{"material": "Hf0.5Zr0.5O2 with Sn on 37.5% of the cation sites, stress-free", "wanted": "its permittivity, stiffness and piezoelectric constants", "series": ["Hf0.5Zr0.5O2 with 12 X on cation sites, in a cell of 32 formula units, stress-free: the element X changes", "Hf0.5Zr0.5O2 with n Sn on cation sites, in a cell of 32 formula units, stress-free: the number n changes", "Fluorite oxides with 12 Sn on cation sites, in a cell of 32 formula units, stress-free: the host changes"], "method": "Plane-wave PAW DFT in our DFT code, at 0 K, in a neutral periodic cell of 32 formula units, Sn12Hf10Zr10O64, with a smooth cutoff centred at 570 eV (510 in HSE06). Structures were searched with the learned potential PET-MAD, and relaxed on the forces of r²SCAN+rVV10. The cations are in one fixed quasi-random arrangement. The search for the tetragonal phase leans against forms in which Hf and Zr lose their eighth bond, so such a form can lie lower. The cell's edges are relaxed and its angles held, but for the monoclinic one. Values in r²SCAN, PBEsol, LDA and HSE06 are each relaxed again in that functional, on its own lattice. Gaps are between the last filled and the first empty level on four k-points that include Γ, after a search for lower electronic states. Optical permittivities and Born charges are by perturbation theory, on k-points that our DFT code refines. The ions' harmonic response, the stiffness and the Berry phases are by finite differences on the k-point (¼, ¼, ¼), and in HSE06 on those four points.", "definitions": "Permittivities are relative and at fixed strain, stiffnesses are at fixed field, and piezoelectric constants are the proper ones. All are those of one domain, with no part from moving walls, hopping defects or a change of phase. Axes 1, 2 and 3 are x, y and z, which lie along or near each cell's a, b and c. In the polar phase a is the long axis, and c points along the polarisation as counted from the fluorite structure. The tetragonal phase has a cell like the fluorite's, and its fourfold axis is that of its largest shift, which is usually a. d33f is along c, with the plane across it clamped. A mean is a third of the trace. The effective polar frequency is that at which one vibration with all the Born charges' strength would give the ions' part of the permittivity. The shifts are means along axis 3, for a field or a strain along it, and linearity is tested only there. Coordinations are Hoppe's effective ones.", "known_errors": ["Mean errors of r²SCAN+rVV10 against measurements at room temperature, with marks that were set beforehand: monoclinic and polar fluorites' static permittivity, 17% on 4 values (mark 25%); bulk yttria-stabilised zirconia's static permittivity, 21% on 4 values (mark 20%) and 44% on 1 change with doping, which misses; doped tetragonal and cubic films' static permittivity, 41% on 6 values (mark 25%), which misses; yttria-stabilised zirconia's optical permittivity, 9% on 1 value (mark 10%).", "For HfO2 and its alloys alone, the sizes were off by these amounts: static permittivity −31 to +145% (8 values).", "For ZrO2 and its alloys alone, the sizes were off by these amounts: static permittivity −11 to +27% (6 values); optical permittivity +9% (1 value).", "Laboratories differ by up to about half on these permittivities. Stiffnesses, piezoelectric constants, strained films and uncompensated vacancies weren't checked against measurements.", "Against denser k-meshes, in one or two doped cells, the semilocal permittivities, stiffnesses and e33 moved by 0.2% at most, and the shears' e by under 2%, but the one k-point splits tetragonal HfO2's two equal principal values by up to 6%.", "In 16 polar cells VASP, along our DFT code's patterns of shifts, differed on average by 2.9% in the ions' part of ε33, 3.7% in e33 and 0.6% in C33.", "In 3 doped hafnias, the standard deviation between two or three quasi-random arrangements was 0 to 2% in the monoclinic phase's mean static permittivity, 1 to 5% in the polar one's, 18 to 39% in the tetragonal one's and 7 to 43% in e33.", "In 5 doped zirconias, the standard deviation between two or three quasi-random arrangements was 0 to 1% in the monoclinic phase's mean static permittivity, 1 to 10% in the polar one's, 2 to 7% in the tetragonal one's and 3 to 32% in e33."], "doubts": ["Some of these results are doubtful; see the notes after them."], "phases": {"polar orthorhombic (Pca2₁)": {"not_found": "It relaxed to a structure nearer to the Pbcn phase. It ended 0.05 Å rms from the pure Pbcn phase, with 0 atoms over 0.7 Å from its sites, and 0% of the way to the antipolar phase."}, "tetragonal (P4₂/nmc)": {"mean_static_permittivity": {"r²SCAN+rVV10": 43.1, "r²SCAN": 46.3, "PBEsol": 55.1, "LDA": 41.6}, "static_permittivity's_principal_values": {"r²SCAN+rVV10": [15.6, 48.3, 65.6], "r²SCAN": [15.8, 45.1, 78.0], "PBEsol": [16.7, 56.5, 92.1], "LDA": [17.7, 34.9, 72.2]}, "mean_optical_permittivity": {"r²SCAN+rVV10": 4.67, "r²SCAN": 4.63, "PBEsol": 5.16, "LDA": 5.19}, "gap_eV": {"r²SCAN+rVV10": 3.83, "r²SCAN": 3.82, "PBEsol": 3.07, "LDA": 3.17}, "lattice_constants_A": {"r²SCAN+rVV10": [5.35, 5.063, 5.062], "r²SCAN": [5.398, 5.072, 5.074], "PBEsol": [5.335, 5.067, 5.065], "LDA": [5.224, 5.03, 5.031]}, "share_of_Hf_and_Zr_with_eight_bonds_of_those_that_vacancies_allow": {"r²SCAN+rVV10": 0.7, "r²SCAN": 0.6, "PBEsol": 0.8, "LDA": 0.9}, "no_value": {"r²SCAN+rVV10": "It's unstable against some strain, so nothing that rests on its stiffness is given.", "HSE06": "It relaxed to a structure nearer to the Pbcn phase. It ended 0.32 Å rms from the pure Pbcn phase, with 3 atoms over 0.7 Å from its sites, and 50% of the way to the tetragonal phase."}, "what_explains_them_in_r²SCAN+rVV10": {"volume_per_cation_site_A3": 34.28, "density_g_per_cm3": 7.789, "by_element": {"Sn": {"coordination": 5.7, "bond_A": 2.062, "bader_charge_e": 2.59, "mean_born_charge_e": 4.38, "shift_against_O_pm_per_MV_per_cm": 3.22}, "Hf": {"coordination": 5.9, "bond_A": 2.106, "bader_charge_e": 2.74, "mean_born_charge_e": 5.21, "shift_against_O_pm_per_MV_per_cm": 3.76}, "Zr": {"coordination": 6.2, "bond_A": 2.137, "bader_charge_e": 2.7, "mean_born_charge_e": 5.29, "shift_against_O_pm_per_MV_per_cm": 3.75}, "O": {"coordination": 3.0, "bond_A": 2.099, "bader_charge_e": -1.34, "mean_born_charge_e": -2.46}}, "largest_shear_stress_that_the_held_shape_leaves_GPa": 1.5, "anions'_mean_tetragonal_shift_along_a_b_c_A": [0.38, 0.01, 0.01], "effective_polar_frequency_per_cm": 196, "ions'_part_of_the_permittivity_33": {"linear": 46.7, "between fields of ±1 MV/cm": 76.2}}}, "monoclinic (P2₁/c)": {"static_permittivity's_principal_values": {"r²SCAN+rVV10": [14.5, 20.5, 27.9], "PBEsol": [15.3, 20.3, 26.6], "LDA": [14.7, 19.2, 25.5]}, "mean_optical_permittivity": {"r²SCAN+rVV10": 4.53, "PBEsol": 5.0, "LDA": 4.98}, "Hill_bulk_and_shear_moduli_GPa": {"r²SCAN+rVV10": [168, 68]}, "gap_eV": {"r²SCAN+rVV10": 3.84, "PBEsol": 3.01, "LDA": 3.1}, "lattice_constants_A": {"r²SCAN+rVV10": [5.472, 5.141, 5.026], "PBEsol": [5.444, 5.141, 5.056], "LDA": [5.373, 5.098, 5.034]}, "no_value": {"r²SCAN": "It relaxed to a structure nearer to the Pbcn phase. It ended 0.05 Å rms from the pure Pbcn phase, with 0 atoms over 0.7 Å from its sites, and 0% of the way to the monoclinic phase.", "HSE06": "It relaxed to a structure nearer to the Pbcn phase. It ended 0.05 Å rms from the pure Pbcn phase, with 0 atoms over 0.7 Å from its sites, and 0% of the way to the monoclinic phase."}, "what_explains_them_in_r²SCAN+rVV10": {"angles_deg": [90.0, 90.0, 95.2], "volume_per_cation_site_A3": 35.19, "density_g_per_cm3": 7.587, "by_element": {"Sn": {"coordination": 5.9, "bond_A": 2.07, "bader_charge_e": 2.6, "mean_born_charge_e": 4.42, "shift_against_O_pm_per_MV_per_cm": 0.58}, "Hf": {"coordination": 6.0, "bond_A": 2.097, "bader_charge_e": 2.73, "mean_born_charge_e": 5.21, "shift_against_O_pm_per_MV_per_cm": 0.81}, "Zr": {"coordination": 6.0, "bond_A": 2.11, "bader_charge_e": 2.69, "mean_born_charge_e": 5.26, "shift_against_O_pm_per_MV_per_cm": 0.83}, "O": {"coordination": 3.0, "bond_A": 2.095, "bader_charge_e": -1.34, "mean_born_charge_e": -2.46}}, "effective_polar_frequency_per_cm": 299, "ions'_part_of_the_permittivity_33": {"linear": 16.1, "between fields of ±1 MV/cm": 16.1}}}}, "changes": {"from": "Hf0.5Zr0.5O2, stress-free", "the tetragonal phase's mean static permittivity": {"r²SCAN+rVV10": -17.1, "r²SCAN": -31.0, "PBEsol": -8.3, "LDA": -4.6, "methods_agree_on_the_sign": "yes"}, "the monoclinic phase's mean static permittivity": {"methods_agree_on_the_sign": "yes"}}, "r²SCAN+rVV10_structure_of_the_tetragonal_phase": {"cell_A": [[10.699, 0.0, 0.0], [0.0, 10.126, 0.0], [0.0, 0.0, 10.125]], "fractional_positions": {"Sn": "0.0271 0.9976 0.9977; 0.0204 0.0126 0.4906; 0.9705 0.2430 0.2358; 0.2755 0.5022 0.2473; 0.5287 0.2520 0.2468; 0.4744 0.4988 0.5033; 0.5187 0.7436 0.7589; 0.7247 0.2531 0.9864; 0.7813 0.4994 0.2571; 0.7863 0.5055 0.7599; 0.7231 0.7461 0.0152; 0.7299 0.7444 0.5171", "Hf": "0.9922 0.2510 0.7429; 0.0103 0.5121 0.4978; 0.9912 0.7614 0.2548; 0.2344 0.2622 0.4891; 0.2371 0.7608 0.4949; 0.5128 0.2575 0.7356; 0.4787 0.4913 0.9922; 0.5120 0.7417 0.2661; 0.7590 0.9999 0.7514; 0.7426 0.2495 0.4979", "Zr": "0.0120 0.4987 0.0077; 0.9996 0.7622 0.7571; 0.2723 0.0082 0.2505; 0.2561 0.0031 0.7456; 0.2419 0.2461 0.9950; 0.2492 0.5001 0.7500; 0.2470 0.7473 0.0009; 0.4951 0.9984 0.9991; 0.4905 0.0019 0.5064; 0.7540 0.9915 0.2493", "O": "0.1660 0.0963 0.1097; 0.0917 0.1566 0.3669; 0.1542 0.1249 0.6151; 0.0940 0.1292 0.8649; 0.0863 0.3406 0.1134; 0.1653 0.4132 0.3794; 0.0935 0.3709 0.6161; 0.1532 0.3742 0.8698; 0.1642 0.6065 0.1279; 0.0881 0.6595 0.3915; 0.1633 0.6268 0.6242; 0.0960 0.6306 0.8804; 0.0887 0.8451 0.1078; 0.1549 0.8977 0.3688; 0.0915 0.8739 0.6155; 0.1585 0.8744 0.8681; 0.4135 0.1290 0.1453; 0.3408 0.1212 0.4014; 0.4074 0.1200 0.6489; 0.3398 0.1015 0.8984; 0.3346 0.3850 0.1009; 0.4115 0.3760 0.3512; 0.3429 0.3804 0.6077; 0.4007 0.3636 0.8570; 0.4146 0.6185 0.1436; 0.3457 0.6256 0.3906; 0.4127 0.6191 0.6522; 0.3363 0.6043 0.8953; 0.3453 0.8808 0.1124; 0.4069 0.8779 0.3652; 0.3387 0.8845 0.6082; 0.4076 0.8632 0.8643; 0.6601 0.1175 0.1202; 0.5935 0.1223 0.3794; 0.6552 0.1232 0.6268; 0.5874 0.1377 0.8783; 0.5832 0.3581 0.0907; 0.6680 0.3671 0.3436; 0.5883 0.3637 0.5851; 0.6543 0.3900 0.8504; 0.6639 0.6227 0.1647; 0.5874 0.6312 0.4182; 0.6669 0.6291 0.6691; 0.5807 0.6449 0.9186; 0.5907 0.8686 0.1310; 0.6571 0.8690 0.3805; 0.5921 0.8726 0.6297; 0.6600 0.8891 0.8863; 0.9117 0.0894 0.1225; 0.8343 0.1484 0.3525; 0.9035 0.1152 0.6114; 0.8345 0.1596 0.8529; 0.8381 0.3577 0.1127; 0.9174 0.3915 0.3635; 0.8415 0.3675 0.6209; 0.9185 0.3980 0.8605; 0.9247 0.5952 0.1603; 0.8440 0.6329 0.4022; 0.9236 0.6065 0.6535; 0.8449 0.6415 0.9030; 0.8363 0.8411 0.1406; 0.9099 0.9052 0.3701; 0.8383 0.8523 0.6392; 0.9134 0.9101 0.8660"}}, "notes_on_the_results": {"doubts": ["In r²SCAN+rVV10 and r²SCAN the tetragonal cell has distorted with the cell's own period, and only 60 to 70% of the Hf and Zr that could have eight bonds keep them. That can halve its permittivity. The other methods are in a less distorted form.", "In r²SCAN+rVV10 the tetragonal cell would deform if it were wholly free, so its permittivity is only that of a held cell. The other methods weren't tested for that.", "The tetragonal phase's ions don't respond linearly to fields of ±1 MV/cm in r²SCAN+rVV10, so its linear values may hold only for much smaller ones.", "In every method the monoclinic cell lies 26 to 31% of the way from the pure phase to another monoclinic variant or the tetragonal phase, so its permittivity can be far from an undistorted one's."]}, "run_times": ["one phase's search with PET-MAD, and its r²SCAN+rVV10 relaxations in our DFT code, 6 runs (96 atoms): 162 to 747 s each on 8 vCPUs (AMD EPYC).", "r²SCAN+rVV10 relaxations and responses to fields and strains, for 2 phases, in our DFT code (96 atoms): 2,596 s on 16 vCPUs (AMD EPYC).", "the phases relaxed again in r²SCAN, in our DFT code, with steps from PET-MAD (96 atoms): 213 s on 8 vCPUs (AMD EPYC).", "r²SCAN relaxations and responses to fields and strains, for 1 phase, in our DFT code (96 atoms): 625 s on 16 vCPUs (AMD EPYC).", "the phases relaxed again in PBEsol, in our DFT code, with steps from PET-MAD (96 atoms): 114 s on 8 vCPUs (AMD EPYC).", "PBEsol relaxations and responses to fields and strains, for 2 phases, in our DFT code (96 atoms): 985 s on 16 vCPUs (AMD EPYC).", "the phases relaxed again in LDA, in our DFT code, with steps from PET-MAD (96 atoms): 188 s on 8 vCPUs (AMD EPYC).", "LDA relaxations and responses to fields and strains, for 2 phases, in our DFT code (96 atoms): 820 s on 16 vCPUs (AMD EPYC).", "HSE06 relaxations and responses to fields and strains, for 2 phases, in our DFT code (96 atoms): 221 s on one H200."]}